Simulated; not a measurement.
{"formula": "CsCaPdF6", "space_group": "Imma", "property": "magnetic ground state among collinear orders", "method": {"name": "r²SCAN", "program": "dft", "known_error": "On insulators without a U in our tests, it told rightly whether a magnet has a net moment or is an antiferromagnet in 124 of 135, missed measured ordered moments by 0.4 μB on average, and gave an order to 9 of 22 that really have none. Its competing phases and elements may have used any of our builds. Put on one zero, their energies agreed within 0.13 meV per atom in nine of ten, but about one magnetic run in fifty ended in another state."}, "notes": ["The moments are spins alone, and a site's is that within a sphere whose radius is about 0.4 of its atom's shortest bond."], "caution": "Some of these results are doubtful; see the notes after them.", "structure": {"cell": {"a": 7.6, "b": 8.004, "c": 10.204}, "sites": [["Cs", "4e", 0, 0.25, 0.6491], ["Ca", "4c", 0.25, 0.25, 0.25], ["Pd", "4a", 0, 0, 0], ["F", "4e", 0, 0.25, 0.3584], ["F", "4e", 0, 0.25, 1.0728], ["F", "16j", 0.1827, -0.0125, 0.1349]], "relaxed_in": "r²SCAN", "starting_structure": "a calculated one from the Alexandria database"}, "values": {"magnetic_order": "antiferromagnetic", "kind_of_order_is_decided_in_this_method": true, "net_moment_μB_per_formula_unit": 0.0, "site_moments_μB": {"Pd": [0.55, -0.55]}, "list_of_orders_from_another_structure_or_filling": [{"order": "spins opposed in all of the Pd–Pd pairs at 4.00 Å and none at 6.36 Å", "energy_meV_per_magnetic_atom": -106}, {"order": "the ground state's order (spins opposed in all of the Pd–Pd pairs at 4.00 Å and all at 6.36 Å)", "energy_meV_per_magnetic_atom": -106}, {"order": "parallel spins", "energy_meV_per_magnetic_atom": 0}, {"order": "spins opposed in none of the Pd–Pd pairs at 4.00 Å and half at 6.36 Å", "energy_meV_per_magnetic_atom": 0.2}]}, "ground_state": {"method": "r²SCAN", "program": "dft", "energy_above_hull_meV_per_atom": 53}, "notes_on_the_results": {"notes": ["By their coarse meshes of k-points, the list's energies can be several meV off.", "The runs in the list of orders had another structure, spin state or filling of the orbitals than the ground state, so their energies don't measure the coupling of its spins.", "The crystal's relaxation moved far from the starting structure.", "Spins are opposed in all of the Pd–Pd pairs at 4.00 Å. The spins form alternating (011) layers, 3.1 Å apart.", "No state is clearly lower than this one, of those found from 14 collinear starts. The list's distances and energies, per Pd, are from rougher runs with fewer k-points, on one structure close to the final one. With the two compared states relaxed and with the full k-points, this state lies 72 meV per Pd below parallel spins. The list leaves out further states, from +0.4 up.", "Parallel spins gain 34 meV per Pd when they are relaxed from the opposed order's symmetrised structure, with the net moment held at 2 μB in the primitive cell, instead of the 0.3 that they had reached freely. That shifts atoms by up to 0.56 Å, and the gain includes any tilts or other moves that come with it. The comparison of the orders is with that state.", "Without a U, the gap in r²SCAN of a compound with moments on an open d shell can be several times too narrow."]}}